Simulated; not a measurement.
{"formula": "MnPd3Ga2", "space_group": "P4/mmm", "property": "relaxed structure and formation energy", "method": {"name": "r²SCAN", "program": "dft", "known_error": "On magnetic metals in our tests, it missed measured formation enthalpies by 0.08 eV per atom and volumes by 2% on average. Its competing phases and elements may have used any of our builds. Put on one zero, their energies agreed within 0.13 meV per atom in nine of ten, but about one magnetic run in fifty ended in another state."}, "notes": ["A learned potential took the relaxation's first steps, and DFT finished it. No distortion of lower symmetry was looked for, except any that an order of spins or orbitals brings, so the crystal may be unstable against one.", "The hull is built from a list of measured and predicted phases of these elements, in the same method. Most of those were relaxed by a learned potential and then loosely by DFT, which in a few left the potential's cell as it was.", "In our tests the cohesive energies of 22 transition metals missed by 0.4 eV per atom on average, and a compound carries its elements' errors in proportion.", "The states at the Fermi level are averaged over about 0.1 eV.", "A label such as Pd1 counts that element's sites, in the structure's order.", "Our list of phases has no other structure of this formula, so none was compared.", "r²SCAN can give a metal moments that are too large, or that the real one lacks, and can choose the wrong order."], "structure": {"cell": {"a": 2.998, "c": 9.782}, "sites": [["Mn", "1a", 0, 0, 0], ["Pd", "1d", 0.5, 0.5, 0.5], ["Pd", "2h", 0.5, 0.5, 0.1792], ["Ga", "2g", 0, 0, 0.3357]], "relaxed_in": "r²SCAN", "before_relaxation": {"source": "a calculated one from the Alexandria database", "space_group": "P4/mmm", "cell": {"a": 3.149, "c": 9.074}, "sites": [["Mn", "1a", 0, 0, 0], ["Pd", "1d", 0.5, 0.5, 0.5], ["Pd", "2h", 0.5, 0.5, 0.1717], ["Ga", "2g", 0, 0, 0.3315]]}}, "values": {"formation_energy_eV_per_atom": -0.561, "energy_above_hull_meV_per_atom": 58, "cohesive_energy_eV_per_atom": 4.1, "band_gap_eV": 0.0, "states_at_fermi_level_per_eV_per_atom": 0.38, "unenhanced_sommerfeld_coefficient_mJ_per_K2_per_mol_of_atoms": 0.9, "density_g_per_cm3": 9.7, "volume_Å3_per_atom": 14.65, "magnetic_order": "antiferromagnetic", "kind_of_order_is_decided_in_this_method": true, "net_moment_μB_per_formula_unit": 0.0, "dimensions_of_bonding": 3, "is_polar": false, "nearest_neighbours_Å": {"Pd–Ga": 2.61, "Mn–Pd": 2.75}, "neighbours": {"Mn": "8 Pd at 2.75 Å and 4 Mn at 3.00 Å", "Pd1": "8 Ga at 2.66 Å and 4 Pd at 3.00 Å", "Pd2": "4 Ga at 2.61 Å, 4 Mn at 2.75 Å and 4 Pd at 3.00 Å", "Ga": "8 Pd (4 at 2.61 and 4 at 2.66 Å) and 4 Ga at 3.00 Å"}, "shortest_distances_of_other_pairs_Å": {"Mn–Ga": 3.28}, "lowest_mixture_of_other_formulas": [{"formula": "PdGa", "space_group": "P2_13", "share_of_atoms": 0.667, "formation_energy_eV_per_atom": -0.656, "structure_is_from": "the Materials Project"}, {"formula": "MnPd", "space_group": "P4/mmm", "share_of_atoms": 0.333, "formation_energy_eV_per_atom": -0.544, "structure_is_from": "the Materials Project"}], "energy_above_that_mixture_meV_per_atom": 58}, "notes_on_the_results": {"notes": ["The formation energy is relative to antiferromagnetic δ-Mn (lower in r²SCAN than its usual form), fcc Pd (ferromagnetic in r²SCAN, unlike the real metal; the moments lower that metal by about 10 meV per Pd atom) and α-Ga."]}, "run_times": {"relaxation_and_ground_state": ["The learned potential PET-OMat, first guess at the structure, which DFT may not use (6 atoms): 6 s on 4 vCPUs (AMD EPYC).", "r²SCAN single point, 24 runs (spin-polarised): from 5 s (6 atoms, 486 k-points, light settings) to 27 s (6 atoms, 968 k-points) on 4 vCPUs, summing to 5.1 min.", "r²SCAN single point, 8 runs (spin-polarised): from 9 s (12 atoms, 256 k-points, light settings) to 44 s (24 atoms, 200 k-points, light settings) on 16 vCPUs (Intel Xeon), summing to 2.9 min.", "r²SCAN relaxation (6 atoms, 384 k-points, spin-polarised, 9 steps): 17 s on 4 vCPUs (AMD EPYC).", "r²SCAN relaxation, 10 runs (spin-polarised): from 8 s (6 atoms, 432 k-points, 7 steps) to 39 s (24 atoms, 121 k-points, 6 steps) on 16 vCPUs, summing to 3.2 min.", "r²SCAN single point with band energies (12 atoms, 512 k-points, bands at 119 k-points, spin-polarised): 31 s on 16 vCPUs (Intel Xeon).", "Together these used 2.2 vCPU-hours."]}}